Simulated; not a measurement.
{"formula": "Al2(CN2)3", "space_group": "R-3c", "property": "electronic permittivity and Born charges", "method": {"name": "HSE06 perturbation theory, with the ions held, on the structure from r²SCAN", "program": "dft", "known_error": "In our tests of HSE06 on 19 crystals without moments, the electronic permittivity was typically 2% from the measured one, and at worst 35% too low."}, "notes": ["The indices and the reflectance, at normal incidence, hold well below the gap and above the vibrations, and the polarisability is by Clausius and Mossotti's relation. A single permittivity is a mean over directions, and the single index and the reflectance follow from the mean electronic permittivity. The principal indices are listed lowest first, and the birefringence is their spread.", "Tensors have x along a and y in the plane of a and b, and a Born tensor is that of the atom at its site's listed position, with a row for each direction of the field.", "The structure's stability wasn't tested in HSE06.", "The remaining notes are on the crystal's structure and ground state.", "The gap in r²SCAN is typically 20 to 30% too narrow, by our tests."], "structure": {"cell": {"a": 5.429, "c": 27.472}, "sites": [["Al", "12c", 0, 0, 0.1652], ["C", "18e", 0.3137, 0, 0.25], ["N", "36f", 0.001, 0.3874, 0.54]], "relaxed_in": "r²SCAN", "starting_structure": "a calculated one from the Alexandria database"}, "values": {"electronic_permittivity": 3.5, "refractive_index": 1.87, "principal_refractive_indices": [1.674, 1.674, 2.214], "birefringence": 0.539, "reflectance_below_the_gap": 0.092, "electronic_polarisability_Å3_per_formula_unit": 12.7, "electronic_permittivity_tensor": [[2.8, 0, 0], [0, 2.8, 0], [0, 0, 4.9]], "born_charges_e": [{"site": "Al", "mean": 3.71, "tensor": [[3.07, 0.11, 0], [-0.11, 3.07, 0], [0, 0, 5.0]]}, {"site": "C", "mean": 1.53, "tensor": [[0.28, 0, 0], [0, 0.54, -1.21], [0, -0.84, 3.78]]}, {"site": "N", "mean": -2.0, "tensor": [[-1.27, -0.23, -0.03], [-0.13, -1.19, 0.89], [-0.23, 0.64, -3.56]]}]}, "ground_state": {"method": "r²SCAN", "program": "dft", "energy_above_hull_meV_per_atom": 70, "magnetic_order": "none"}, "run_times": {"this_property": ["HSE06 single point (22 atoms, 16 k-points): 11 s on 16 vCPUs (AMD EPYC).", "HSE06 DFPT permittivity and Born charges with their ground state (22 atoms, 16 k-points): 1.8 min on 16 vCPUs (AMD EPYC).", "Together these used 32 vCPU-minutes."]}}